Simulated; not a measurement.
{"formula": "Y4Mg5", "space_group": "I4/mmm", "property": "Bader charges", "method": {"name": "r²SCAN, with Bader's analysis of the density", "program": "our DFT code", "known_error": "In our tests on over 100 crystals, our DFT code's and VASP's mean charges of an element differed by 0.01 e in the median, and by about 0.3 e at most, in perchlorates, where our DFT code's match a calculation with all the electrons."}, "notes": ["Sites are numbered by element in the order of the structure's list, and are given only where an element's atoms differ by 0.05 e or more.", "A Bader charge is not an oxidation state: in a salt it's usually smaller, and in an alloy it also counts how the atoms share the space.", "Our own script averages the atoms' charges, and gives any maximum of the density on a bond between two like atoms of a non-metal or metalloid to those atoms.", "Electrons between the atoms, as in an electride, count as an atom's unless the density has a maximum there.", "The remaining notes are on the crystal's structure and ground state.", "r²SCAN can give a metal moments that are too large, or that the real one lacks, and can choose the wrong order."], "structure": {"cell": {"a": 9.935, "c": 5.044}, "sites": [["Y", "8i", 0.3223, 0, 0], ["Mg", "2a", 0, 0, 0], ["Mg", "8h", 0.3401, 0.3401, 0]], "relaxed_in": "r²SCAN", "starting_structure": "a calculated one from the Alexandria database"}, "values": {"mean_charges_e": {"Y": 0.76, "Mg": -0.5}, "charges_of_unlike_sites_e": {"Mg1": -0.82, "Mg2": -0.42}, "mean_basin_volumes_Å3": {"Y": 25.6, "Mg": 28.3}, "electrons_outside_the_atoms_per_formula_unit": 0.55}, "ground_state": {"method": "r²SCAN", "program": "our DFT code", "energy_above_hull_meV_per_atom": 66, "magnetic_order": "ferromagnetic", "kind_of_order_is_decided_in_this_method": false}, "notes_on_the_results": {"notes": ["The density has maxima away from the nuclei, whose 0.55 electrons per formula unit belong to no atom."]}, "run_times": {"this_property": ["Our DFT code, r²SCAN single point with Bader charges (9 atoms, 360 k-points, spin-polarised): 77 s on 4 vCPUs (AMD EPYC)."]}}